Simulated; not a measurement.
{"formula": "Hf3SiO8", "space_group": "P-43m", "property": "Pockels effect", "method": {"name": "r²SCAN perturbation theory for χ⁽²⁾, the Raman tensors, the Born charges and the vibrations at Γ, in a clamped cell at 0 K and at low optical frequency", "program": "The DFT code, with our own scripts for combining those by Veithen, Gonze and Ghosez's formula", "known_error": "In our tests on ten bulk crystals with gaps over 1.5 eV in r²SCAN, a main entry was typically 16% from the measured one and 0.6 to 1.3 times it, but three or four times off against films of AlN and GaN, and other entries were rougher."}, "notes": ["r is in Voigt's notation, with x, y and z along a, b and c. Symmetry gives the entries that aren't listed, and all change sign in the inverted crystal.", "Each largest value is over all polarisations of the light and directions of the field. The field's sense, which isn't given, is the one that makes r positive, and its parts' signs follow that.", "A field E changes the refractive index n by −n³rE/2.", "A direction in square brackets is a lattice vector's.", "The values leave out spin–orbit coupling.", "The remaining notes are on the crystal's structure and ground state.", "The gap in r²SCAN is typically 20 to 30% too narrow, by our tests."], "structure": {"cell": {"a": 4.998}, "sites": [["Hf", "3c", 0, 0.5, 0.5], ["Si", "1a", 0, 0, 0], ["O", "4e", 0.193, 0.193, 0.193], ["O", "4e", 0.6957, 0.6957, 0.6957]], "relaxed_in": "r²SCAN", "starting_structure": "a calculated one from the Alexandria database"}, "values": {"largest_r_pm_per_V": 2.05, "largest_n3r_pm_per_V": 18.9, "largest_n3r_over_the_permittivity_along_the_field_pm_per_V": 1.03, "of_the_largest_r": {"light_polarised": "along [111]", "field": "along [111]", "electrons_part_pm_per_V": 0.65, "ions_part_pm_per_V": 1.4, "clamped_permittivity_along_the_field": 18.3, "vibrations_that_give_most": [{"frequency_cm-1": 580, "part_pm_per_V": 1.07, "kinetic_energy": "81% on O and 16% on Si"}, {"frequency_cm-1": 199, "part_pm_per_V": 0.6, "kinetic_energy": "57% on Hf and 35% on O"}, {"frequency_cm-1": 257, "part_pm_per_V": -0.31, "kinetic_energy": "58% on Hf and 41% on O"}]}, "r_pm_per_V": {"r41": 1.77}, "electrons_parts_pm_per_V": {"r41": 0.56}, "ions_parts_pm_per_V": {"r41": 1.21}, "refractive_index": 2.1}, "ground_state": {"method": "r²SCAN", "program": "dft", "energy_above_hull_meV_per_atom": 69, "magnetic_order": "none"}, "notes_on_the_results": {"notes": ["The electrons' response keeps r²SCAN's own gap, which is about 4.8 eV on its k-mesh, though a mesh can miss the band edges. The cell is clamped, as above its acoustic resonances, so the part that a piezoelectric strain adds is left out.", "The product n³r is largest for about the same light and field as r.", "The ratio of n³r to the clamped permittivity along the field is largest for about the same light and field as r."]}, "run_times": {"this_property": ["r²SCAN DFPT Raman tensors and χ⁽²⁾ with their ground state (12 atoms, 4×4×4 k-mesh, further k-points of its own for the field's response): 18 s on 16 vCPUs (AMD EPYC).", "r²SCAN DFPT Γ-point phonons, permittivity and Born charges with their ground state (12 atoms, 5×5×5 k-mesh, further k-points of its own for the field's response): 63 s on 4 vCPUs (Intel Xeon 6975P-C).", "Together these used 9.0 vCPU-minutes."]}}